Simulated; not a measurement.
{"formula": "AgCuGa2O4", "space_group": "P-6m2", "property": "point defect", "of": {"defect": "Cu vacancy"}, "method": {"name": "HSE06 supercell at one k-point, with the atoms held where r²SCAN left them after a search in PBEsol, and corrected for its size", "program": "VASP 6.6.1, with our DFT code for the band gap and the permittivities, and pydefect 0.10.1 for the correction"}, "notes": ["Charges from +1 to −1 were calculated, in a supercell of 96 atoms whose images lie 10.3 Å apart. There, at one mean-value k-point, away from Γ, VASP relaxed seven defect structures with PBEsol, and then, with r²SCAN, the best at each charge that the defect held. A relaxation stops, often at its first step in the second functional, once it is predicted to gain under 4 meV more in the first or 8 meV in the second, and that gain is counted. One that runs out of steps may have up to 50 meV left. The size correction (after Kumagai and Oba) uses a static permittivity of 7.6 to 11.6 by axis.", "The remaining notes are on the crystal's structure and ground state.", "r²SCAN binds monovalent Cu in oxides too weakly against divalent Cu and the metal, by about 0.1 eV for each Cu atom in our test against measurement. So it makes Cu₂O unstable against CuO and Cu, though the real one is stable.", "r²SCAN puts Cu's and Ag's filled d levels too high, so such a compound's gap is typically 0.8 to 1.5 eV too narrow, and can close."], "caution": "Some of these results are doubtful; see the notes after them.", "values": {"host_band_gap_eV": 1.64, "stable_charges": [0, -1], "transition_levels": [{"charges": "0/-1", "above_valence_band_eV": null, "below_conduction_band_eV": null}]}, "structure": {"cell": {"a": 2.976, "c": 11.924}, "sites": [["Ag", "1a", 0, 0, 0], ["Cu", "1d", "1/3", "2/3", 0.5], ["Ga", "2i", "2/3", "1/3", 0.2605], ["O", "2g", 0, 0, 0.1763], ["O", "2h", "1/3", "2/3", 0.3449]], "relaxed_in": "r²SCAN", "starting_structure": "a calculated one from the Open Quantum Materials Database"}, "ground_state": {"method": "r²SCAN", "program": "our DFT code", "energy_above_hull_meV_per_atom": 31, "magnetic_order": "none"}, "notes_on_the_results": {"notes": ["VASP then ran HSE06 on two of the defect's structures and on the perfect cell, with the atoms held. Those are the states that were stable in r²SCAN or might become so, and the hybrid hasn't tested any other charge. The valence-band top is the perfect cell's highest level, moved by r²SCAN's step from its k-point to the true top, and the gap of 1.6 eV is HSE06's by our DFT code.", "A carrier is widely spread in the hybrid. In so small a cell its exchange with itself and the size correction then make its level too deep, so that isn't settled. In our tests such acceptors came out 0.15 to 0.35 eV deeper than measured.", "As the Fermi level rises through the gap, the defect's charge goes from 0 to −1. (0/−1) isn't settled, and came out 0.42 eV above the valence-band top and 1.22 eV below the conduction-band bottom. No positive state was found to be stable in the gap.", "Counting from the valence-band top, the study from r²SCAN's energies, in the same gap, has (0/−1) at 0.06 eV.", "At a charge of −1, its 2 nearest O (at first 1.85 Å away) move by under 0.05 Å on average. At a charge of 0, with one unpaired electron and 83% of the atoms' spin on eight Cu, its 2 nearest O (at first 1.85 Å away) move about 0.05 Å outwards.", "At a charge of 0 a carrier has a wide orbital, which in so small a cell gains up to 0.12 eV too much by exchange with itself, so it may be bound that much less."], "on_the_method": {"known_error": "This sort of defect wasn't checked systematically, but donors' levels deeper than 0.1 eV were 0.3 eV from measured ones on average, and anion vacancies' 0.5 eV."}}, "run_times": {"this_property": ["Our DFT code, r²SCAN single point (8 atoms, 128 k-points): 8 s on 4 vCPUs (AMD EPYC).", "Our DFT code, HSE06 single point with band energies (8 atoms, 243 k-points, bands at 4 k-points): 70 s on 16 vCPUs (AMD EPYC).", "Our DFT code, r²SCAN single point with band energies (8 atoms, 300 k-points, bands at 4 k-points): 6 s on 4 vCPUs (AMD EPYC).", "Our DFT code, r²SCAN DFPT Γ-point phonons, permittivity and Born charges with their ground state (8 atoms, 363 k-points, further k-points of its own for the field's response): 34 s on 16 vCPUs (AMD EPYC).", "pydefect, finite-size charge corrections, 8 runs: 2 to 4 s each on 4 vCPUs, summing to 22 s.", "Its runs, timed or not, include those on the perfect crystal, and the semilocal search for the defect's structures."]}}